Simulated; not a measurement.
{"formula": "IrCu3Zn", "space_group": "P2_1/m", "property": "optical response and colour of a metal", "method": {"name": "r²SCAN", "program": "dft", "known_error": "In our tests on 21 metals, its reflectance near 633 nm missed the measured one by 4 percentage points in the median, but by 19 to 28 in copper, TiN and AuAl₂, and in an earlier test by 38 in VN."}, "notes": ["The spectrum is that of independent particles, without local fields or spin–orbit coupling. The free electrons' damping isn't calculated, but taken as 0.1 eV. The transitions between bands are smeared by 0.1 eV, and their lifetimes, which would smooth peaks and dips, are left out.", "A reflectance is a flat surface's at normal incidence, and the colour is that of its mirror reflection in daylight. They and ε are means over polarisations. The film is free-standing and has that mean ε, and the sunlight is AM1.5G. The sphere is far smaller than the wavelength, and a value for a range is a mean over photon energy.", "r²SCAN puts the filled d bands of Cu too high, so any transitions from them begin too low, in a true metal by some tenths of an eV.", "The lowest plasmon is taken as the first energy at which ε₁ rises through zero with an ε₂ under 2, or under 5 if that zero is sharp. The strongest peak of energy loss can lie far higher. Over 8 eV ε₁ often grazes zero, so the plasmon can be many eV wide, and another zero could have counted. Its energy hasn't been tested against measurement."], "structure": {"cell": {"a": 4.47, "b": 4.275, "c": 6.875, "beta": 107.47}, "sites": [["Ir", "2e", 0.2377, 0.25, 0.2914], ["Cu", "2e", 0.026, 0.25, 0.8944], ["Cu", "2e", 0.4246, 0.25, 0.6903], ["Cu", "2e", 0.8404, 0.25, 0.507], ["Zn", "2e", 0.6471, 0.25, 0.1031]], "relaxed_in": "r²SCAN", "starting_structure": "a calculated one from the Alexandria database"}, "values": {"unscreened_plasma_energy_of_free_electrons_eV": 4.53, "least_unscreened_plasma_energy_over_polarisations_eV": 4.32, "polarisation_of_plasmon_and_onset": "in the direction in which the crystal conducts best", "lowest_plasmon_eV": 13.66, "interband_onset_eV": null, "reflectance_percent": {"450 nm": 57, "550 nm": 58, "633 nm": 59, "650 nm": 59}, "permittivity_at_633_nm": {"ε1": -4.7, "ε2": 21}, "interband_ε2": {"0.5 eV": 92, "0.75 eV": 53, "1 eV": 41, "1.25 eV": 32, "1.5 eV": 26, "2 eV": 21, "3 eV": 12, "5 eV": 5.8}, "plasmonic_quality_−ε1/ε2_at_633_nm": 0.22, "colour_CIELAB": {"L*": 81, "a*": 0, "b*": 1, "C*": 1}, "sunlight_absorbed_by_an_opaque_piece_percent": 36, "daylight_through_a_10_nm_film_percent": 22, "width_of_hyperbolic_range_eV": 0.0, "absorption_of_a_small_sphere_in_water_um2_per_um3": {"400 to 700 nm": 16, "700 to 1350 nm": 4.8}, "mean_interband_ε2_from_800_to_2500_nm": 44}, "ground_state": {"method": "r²SCAN", "program": "dft", "energy_above_hull_meV_per_atom": 105, "magnetic_order": "none"}, "notes_on_the_results": {"notes": ["The free electrons' plasma energy is 4.53 eV (4.9 at 14° from a, 4.4 along b and 4.3 at 32° from c). The plasmon is given for light polarised in the direction in which the crystal conducts best. With the transitions between bands, the lowest plasmon lies at 13.66 eV, where that polarisation's ε₁ rises through zero and ε₂, with the free electrons' part, is 1.7.", "For light polarised in the direction in which the crystal conducts best, the ε₂ of the transitions between bands is already over 1 at 0.3 eV, the lowest energy that is looked at, so no onset is given. A clear window, in which it stays under 1 just above the plasmon, is looked for only where the plasmon lies under 5 eV.", "At 633 nm, depending on the polarisation, the reflectance runs from 55 to 62%, a contrast of 7 points.", "The absorption of a small sphere of it in water has no strong, clear peak between 0.5 and 5 eV, but rises to 74 μm² per μm³ by 5 eV. The sphere's plasmon needs ε₁ near −3.5 and a small ε₂.", "From 5.12 eV to 5.70 eV, ε₁ is negative for one polarisation and positive for another, and that is the widest of several such stretches. But to count as hyperbolic it has to be larger in size than ε₂ in both, and no such range is 0.05 eV wide. Within that stretch it comes nearest at 5.42 eV, where ε is −1.0 + 7.1i at 22° from a and 0.89 + 6.5i along b."]}, "run_times": {"this_property": ["r²SCAN single point with independent-particle optics (10 atoms, 490 k-points, 139 bands, k·p interpolation between the k-points): 3.7 min on 16 vCPUs (Intel Xeon)."]}}